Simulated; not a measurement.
{"property": "core-level binding energies and their shifts (XPS)", "surface": "Ir(111), with a quarter layer of O in fcc hollows (2×2)", "species": "Sn(NMe2)4 (tetrakis(dimethylamido)tin), adsorbed whole. Its Sn is bonded to 1 Ir and 1 O of the surface; 2 of its N are each bonded to 1 Ir of the surface.", "structure_from": "r²SCAN+rVV10 in our DFT code relaxed it, after a search with a learned potential. It's the lowest structure found in which the adsorbate stays whole, and its reactions, which may lead lower, weren't searched for. In that functional it lies at -3.60 eV from the clean slab and the free adsorbate.", "series": ["Core levels after adsorption of the compounds M(NMe2)4 on Ir(111), with a quarter layer of O in fcc hollows (2×2), changing the central atom M", "Core levels after adsorption of Sn(NMe2)4 on metals with adsorbed O, changing the metal, with its usual cover of O"], "slab": "The slab was cut from the bulk crystal, with 4 atomic layers. The lowest 2 are held at the bulk's places. Here its cell has 64 Ir, 4 O, Sn, 8 C, 4 N and 24 H in all, on 1.02 nm², which makes 0.98 of the added species per nm².", "definition": "A binding energy is the energy that takes one electron out of that atom's core shell, with the other electrons relaxed and the nuclei held, as in the main line of an X-ray photoelectron spectrum (XPS). It counts from the Fermi level. For a shift from a gas, the clean face's work function is added. A shift is this line less the other, so that a positive one is a higher binding energy. Its initial-state part is the change in the depth of the shell's Kohn–Sham level without a hole, and its final-state part is the rest, which is negative where the hole is better screened. Satellites, multiplets and vibrations are left out.", "method": "Plane-wave PAW DFT in VASP 6.6.1, in r²SCAN, RPBE and PBEsol, all on that one structure, with a cutoff of 450 eV, real-space projectors, Gaussian smearing of 0.15 eV, a shifted 3×3 mesh, and the Coulomb kernel cut off across the vacuum. The PAW files are Ir, O, Sn_d, C, N_GW and H. Each energy is the difference of two self-consistent total energies, with and without the hole (ΔSCF). The hole is spherical and has no spin, and the rest of the core is frozen. The runs have no spin. The electron goes to the Fermi level. Our own classical correction, for a charge and its mirror image with the calculated dipole, takes out the repulsion of the hole's periodic images. Charges are Bader's, from critic2, and count the hole's own. They're only a rough guide to a shift, since a hole makes its atom's basin swell, and the border between two atoms of one element moves easily. So a species' gain of Bader electrons overstates what the hole draws from the slab, most of all where its atom is bonded to the surface. A bond here is a distance within about 0.4 Å of the sum of two covalent radii.", "scale": "The calculation gives only differences, so each functional is made to match one measured line of each element, which no shift depends on: Sn 3d5/2 at 484.9 eV from the Fermi level in white tin (as given by the X-Ray Data Booklet); N 1s at 405.52 eV in NH3 gas (as given by Jana and Herbert, 2023); C 1s at 290.84 eV in CH4 gas (as given by Wang and Chong, 2025); Ir 4f7/2 at 60.8 eV from the Fermi level in iridium (as given by the X-Ray Data Booklet); O 1s at 539.9 eV in H2O gas (as given by Ozaki et al., 2016).", "known_errors": "Our lab check was on faces of metals, clean and with atoms or small molecules. r²SCAN missed 19 measured shifts of the substrate's own top atoms by 0.07 eV on average, or 20% of their mean size (RPBE by 0.06 eV and PBEsol by 0.06 eV), and by 0.1 at most, and had the right sign in 15 of the 15 of 0.2 eV or more. It missed 34 binding energies by 0.20 eV on average, or 0.05% (RPBE by 0.26 eV and PBEsol by 0.27 eV), and by 0.7 at most. In a change of those from one species or surface to another it missed by 0.29 eV, or 23% of the changes' mean size. That met our own marks. It had no case like this one, with such a species on this sort of substrate, so these values' errors may be larger. The scale of Sn is set in a metallic crystal, and carries over to other materials less well. On such scales r²SCAN's binding energies of gases were off from measurements by -0.1 to +0.1 eV for Sn, -1.2 to -0.3 eV for Ti, -1.1 to -0.3 eV for Cr, +0.3 to +0.4 eV for Fe and +0.2 to +0.9 eV for Co (at most 0.3%), and no other element was tested. A distance between such a line and another element's has that error too, and shifts between like compounds should be surer. On the molecules by which we chose the PAW files, r²SCAN's shifts differed on average from those of all-electron PySCF, whose whole core relaxes, by 0.03 eV for Sn (1%; 5 molecules; 0.17 eV in the final-state part alone), 0.04 eV for N (1%; 8 molecules; 0.02 eV in the final-state part alone), 0.05 eV for C (1%; 10 molecules; 0.03 eV in the final-state part alone) and 0.03 eV for O (2%; 8 molecules; 0.05 eV in the final-state part alone). No all-electron calculation has tested the frozen core of Ir. In tests on Al, Cu or Ru, a line moved by 0.02 eV on average and 0.07 at most with the holes twice as far apart, at the same coverage (6 holes, in PBEsol); by 0.01 eV on average and 0.02 at most with a finer k-mesh (6 holes, in PBEsol); by 0.04 eV on average and 0.14 at most with a cutoff of 600 eV and exact projectors (6 holes, in r²SCAN). At the top of a tall species the holes' distance moved one by 0.11 eV. No thicker slab of a metal was tested. No shift of a surface species from a free molecule was checked against measurements, and such a one also has the error of the face's vacuum level. The lines are for this coverage, and include the field of the species in the other cells. In three PBEsol tests outside metals, a quarter of the coverage moved a line by 0.14 to 0.37 eV, or 14 to 27% of the species' change to the vacuum level. A line also depends on its structure: bonds 0.02 Å shorter moved one molecule's Hf 4f by 0.22 eV.", "doubts_on_the_structure": ["It counts as whole, but has 2 Sn–N bonds stretched by over 18%, and so has gone part of the way to a reaction."], "substrate": {"about": "Its own lines are of a hole in a supercell of 64 atoms of the bulk crystal, at the slab's calculated lattice. The scales' crystals have lattices of their own, so even a pure metal's line can differ a little from the one that sets its scale.", "binding_energy_eV": {"Ir 4f7/2": {"r²SCAN": 60.81, "RPBE": 60.81, "PBEsol": 60.81}}, "clean_face's_work_function_eV": {"r²SCAN": 5.71, "RPBE": 5.47, "PBEsol": 5.73}, "work_function_with_the_species_in_r²SCAN_eV": 4.38}, "lines": [{"line": "Sn 3d5/2", "atom": "Sn1", "which_is": "Sn in Sn(NMe2)4, bonded to 4 N, and to O and Ir of the surface", "atoms_like_it_with_itself": 1, "bond_lengths_ang": {"N": [2.06, 2.07, 2.43, 2.47], "surface O": [2.4], "surface Ir": [2.67]}, "height_over_the_clean_face's_outermost_heavy_atom_ang": 1.5, "binding_energy_eV": {"r²SCAN": 485.33, "RPBE": 485.29, "PBEsol": 485.23}, "shifts": [{"from": "free Sn(NMe2)4's Sn bonded to 4 N", "eV": {"r²SCAN": -0.44, "RPBE": -0.57, "PBEsol": -0.37}, "initial-state_part_in_r²SCAN_eV": 1.85, "final-state_part_in_r²SCAN_eV": -2.29}], "in_r²SCAN": {"bader_charge_without_and_with_the_hole_e": [1.9, 1.95], "species'_gain_of_bader_electrons_with_the_hole": 0.9, "correction_for_the_hole's_images_already_included_eV": -0.01}}, {"line": "N 1s", "atom": "N2", "which_is": "N in Sn(NMe2)4, bonded to 2 C and Sn, and to Ir of the surface", "atoms_like_it_with_itself": 2, "bond_lengths_ang": {"C": [1.47, 1.47], "Sn": [2.47], "surface Ir": [2.15]}, "height_over_the_clean_face's_outermost_heavy_atom_ang": 1.1, "binding_energy_eV": {"r²SCAN": 397.54, "RPBE": 397.65, "PBEsol": 397.84}, "shifts": [{"from": "free Sn(NMe2)4's N bonded to 2 C and Sn", "eV": {"r²SCAN": -0.13, "RPBE": -0.2, "PBEsol": 0.03}, "initial-state_part_in_r²SCAN_eV": 2.62, "final-state_part_in_r²SCAN_eV": -2.75}], "in_r²SCAN": {"bader_charge_without_and_with_the_hole_e": [-1.09, -1.12], "species'_gain_of_bader_electrons_with_the_hole": 0.76, "correction_for_the_hole's_images_already_included_eV": -0.01}}, {"line": "C 1s", "atom": "C3", "which_is": "C in Sn(NMe2)4, bonded to 3 H and N", "atoms_like_it_with_itself": 8, "bond_lengths_ang": {"H": [1.09, 1.09, 1.09], "N": [1.47]}, "height_over_the_clean_face's_outermost_heavy_atom_ang": 1.7, "binding_energy_eV": {"r²SCAN": 284.24, "RPBE": 284.32, "PBEsol": 284.32}, "shifts": [{"from": "free Sn(NMe2)4's C bonded to 3 H and N", "eV": {"r²SCAN": -1.01, "RPBE": -1.09, "PBEsol": -0.89}, "initial-state_part_in_r²SCAN_eV": 1.17, "final-state_part_in_r²SCAN_eV": -2.18}], "in_r²SCAN": {"bader_charge_without_and_with_the_hole_e": [0.3, -0.82], "species'_gain_of_bader_electrons_with_the_hole": 0.57, "range_of_the_like_atoms'_initial-state_shifts_from_this_one_eV": [-0.07, 0.16], "correction_for_the_hole's_images_already_included_eV": -0.03}}, {"line": "N 1s", "atom": "N4", "which_is": "N in Sn(NMe2)4, bonded to 2 C and Sn", "atoms_like_it_with_itself": 2, "bond_lengths_ang": {"C": [1.45, 1.45], "Sn": [2.06]}, "height_over_the_clean_face's_outermost_heavy_atom_ang": 3.0, "binding_energy_eV": {"r²SCAN": 397.24, "RPBE": 397.33, "PBEsol": 397.51}, "shifts": [{"from": "free Sn(NMe2)4's N bonded to 2 C and Sn", "eV": {"r²SCAN": -0.43, "RPBE": -0.52, "PBEsol": -0.3}, "initial-state_part_in_r²SCAN_eV": 1.28, "final-state_part_in_r²SCAN_eV": -1.71}], "in_r²SCAN": {"bader_charge_without_and_with_the_hole_e": [-1.28, -1.18], "species'_gain_of_bader_electrons_with_the_hole": 0.65, "range_of_the_like_atoms'_initial-state_shifts_from_this_one_eV": [0.0, 0.21], "correction_for_the_hole's_images_already_included_eV": -0.13}}, {"line": "Ir 4f7/2", "atom": "Ir5", "which_is": "surface Ir bonded to 9 Ir, and to N of the species", "atoms_like_it_with_itself": 2, "bond_lengths_ang": {"Ir": "2.69 to 2.84", "species N": [2.15]}, "height_over_the_clean_face's_outermost_heavy_atom_ang": -1.0, "binding_energy_eV": {"r²SCAN": 60.45, "RPBE": 60.46, "PBEsol": 60.47}, "shifts": [{"from": "the substrate's own line", "eV": {"r²SCAN": -0.36, "RPBE": -0.35, "PBEsol": -0.34}, "initial-state_part_in_r²SCAN_eV": -0.47, "final-state_part_in_r²SCAN_eV": 0.11}], "in_r²SCAN": {"bader_charge_without_and_with_the_hole_e": [0.16, -0.01], "correction_for_the_hole's_images_already_included_eV": 0.0}}, {"line": "O 1s", "atom": "O6", "which_is": "surface O bonded to 3 Ir, and to Sn of the species", "atoms_like_it_with_itself": 1, "bond_lengths_ang": {"Ir": [2.03, 2.04, 2.13], "species Sn": [2.4]}, "height_over_the_clean_face's_outermost_heavy_atom_ang": 0.0, "binding_energy_eV": {"r²SCAN": 530.4, "RPBE": 530.5, "PBEsol": 530.75}, "in_r²SCAN": {"bader_charge_without_and_with_the_hole_e": [-0.91, -0.69], "correction_for_the_hole's_images_already_included_eV": 0.0}}, {"line": "Ir 4f7/2", "atom": "Ir7", "which_is": "surface Ir bonded to O and 9 Ir, and to Sn of the species", "atoms_like_it_with_itself": 1, "bond_lengths_ang": {"O": [2.13], "Ir": "2.61 to 2.90", "species Sn": [2.67]}, "height_over_the_clean_face's_outermost_heavy_atom_ang": -1.2, "binding_energy_eV": {"r²SCAN": 60.76, "RPBE": 60.75, "PBEsol": 60.75}, "shifts": [{"from": "the substrate's own line", "eV": {"r²SCAN": -0.05, "RPBE": -0.05, "PBEsol": -0.06}, "initial-state_part_in_r²SCAN_eV": -0.19, "final-state_part_in_r²SCAN_eV": 0.14}], "in_r²SCAN": {"bader_charge_without_and_with_the_hole_e": [0.01, -0.14], "correction_for_the_hole's_images_already_included_eV": 0.0}}], "agreement_of_the_functionals": {"shifts_whose_sign_they_agree_on": 4, "shifts_whose_sign_they_disagree_on": 0, "other_shifts_within_0.1_eV_of_zero_in_one_or_more": 2, "their_mean_span": "0.15 eV, or 36% of the shifts' mean size"}, "clean_face's_top_atoms'_binding_energies_in_r²SCAN_eV": ["O bonded to 3 Ir, 0.0 Å deep: 530.22", "Ir bonded to O and 9 Ir, 1.2 Å deep: 60.71", "Ir bonded to 9 Ir, 1.3 Å deep: 60.08", "Ir bonded to 12 Ir, 3.4 Å deep: 60.88"], "structure": {"about": "In Å, with z along the outward normal. The atoms with lines are numbered, and the rest of the species and the slab's nearest atoms follow.", "cell_ang": [[10.844, 0.0, 0.0], [-5.422, 9.391, 0.0], [0.0, 0.0, 23.0]], "atoms": ["Sn1 0.00 0.00 0.00", "N2 -1.49 1.93 -0.39", "C3 -0.05 -3.24 0.21", "N4 -1.18 -0.63 1.56", "Ir5 -1.57 2.24 -2.52", "O6 -1.65 -0.92 -1.48", "Ir7 -0.12 -0.03 -2.66", "C -2.38 -1.44 1.44", "C -1.17 0.07 2.83", "H -3.28 -0.85 1.64", "H -2.36 -2.27 2.16", "H -2.48 -1.86 0.44", "H -0.39 0.83 2.86", "H -0.99 -0.63 3.66", "H -2.13 0.56 3.03", "C 2.46 1.77 0.69", "N 1.47 0.83 1.18", "C 1.99 0.10 2.32", "H 2.06 2.41 -0.09", "H 3.37 1.28 0.29", "H 2.78 2.42 1.51", "H 2.12 0.79 3.17", "H 1.31 -0.69 2.63", "H 2.97 -0.35 2.11", "C -2.79 1.59 0.20", "C -0.99 3.08 0.38", "H -3.50 2.41 0.05", "H -3.21 0.68 -0.24", "H -2.67 1.43 1.27", "H -1.65 3.94 0.24", "H 0.01 3.35 0.08", "H -0.99 2.81 1.44", "C 2.13 -2.38 0.32", "N 0.85 -2.24 -0.40", "H 1.93 -2.42 1.40", "H 2.80 -1.56 0.10", "H 2.62 -3.32 0.04", "H -1.02 -3.25 -0.27", "H -0.19 -2.98 1.27", "H 0.39 -4.24 0.15", "O -4.25 -5.51 -1.47", "Ir -1.60 -2.52 -2.72", "Ir -3.02 -0.05 -2.73", "O -6.94 -0.83 -1.45", "Ir 1.10 -2.42 -2.54", "O -4.30 3.82 -1.47", "Ir 2.49 -0.05 -2.70", "Ir 1.16 2.24 -2.70", "Ir 1.13 0.69 -4.90", "Ir -4.29 2.21 -2.70", "Ir -0.27 4.65 -2.69", "Ir -2.87 4.65 -2.67", "Ir -1.57 0.71 -4.90", "Ir -0.21 -1.65 -4.91", "Ir -2.91 3.04 -4.90", "Ir -0.23 3.04 -4.90", "Ir -0.27 -4.76 -2.71", "Ir -1.58 6.92 -2.69", "Ir -6.98 2.27 -2.75", "Ir -4.29 -2.43 -2.76", "Ir -2.87 -4.75 -2.70", "Ir -5.59 -0.05 -2.70"]}, "run_times": ["the ground state of a slab in VASP, in PBEsol and then RPBE and then r²SCAN (105 atoms): 2,147 s on 16 vCPUs (AMD EPYC).", "a core hole of a slab in VASP, in PBEsol and then RPBE and then r²SCAN, 7 runs (105 atoms): 1,620 to 3,177 s each on 16 vCPUs (AMD EPYC)."]}